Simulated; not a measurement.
{"formula": "ZrZn2", "space_group": "Fd-3m", "property": "surface energy and work function", "of": {"face": "(1 1 0)", "termination": "half a plane of Zn, with ZrZn at 1.30 Å beneath it as cut"}, "method": {"name": "r²SCAN on a slab", "program": "our DFT code", "known_error": "In our r²SCAN tests on four faces of Fe and Ni, work functions were 0.25 to 1.0 eV too low, and Fe's mean surface energy matched measurement; other magnets' are untested."}, "notes": ["The slab was started in the crystal's magnetic order, and no other was tried at the face.", "The surface stress is rough: in our test on one face of a metal, it went from 0.8 to 1.9 N/m with the mesh and the thickness.", "The moments are sizes, for each element's outermost atoms, however deep those lie. Each is within a sphere whose radius is about 0.4 of its atom's shortest bond, so a change in that bond at the face changes the value by that alone.", "The cut leaves half of one plane on each side, and a face that ends in a whole plane can have very different values.", "The cut breaks 36.6 Zr–Zn (3.05 Å), 15.7 Zn–Zn (2.60 Å) and 5.2 Zr–Zr (3.18 Å) bonds per nm², for the two new faces together.", "The slab is bare and stoichiometric. A learned potential (PET-OMat) chose its cut and starting positions, from which r²SCAN relaxed it. A reconstruction may have been missed, and no other thickness was tried.", "The remaining notes are on the crystal's structure and ground state.", "r²SCAN can give a metal moments that are too large, or that the real one lacks, and can choose the wrong order."], "structure": {"origin_choice": 2, "cell": {"a": 7.354}, "sites": [["Zr", "8a", 0.125, 0.125, 0.125], ["Zn", "16d", 0.5, 0.5, 0.5]], "relaxed_in": "r²SCAN", "starting_structure": "a measured one from the Crystallography Open Database", "slab": {"atoms": 48, "thickness_A": 10.4, "surface_cell": {"a": 7.35, "b": 10.4, "gamma": 90.0}}}, "values": {"surface_energy_J_per_m2": 1.74, "work_function_eV": 4.21, "tensile_surface_stress_averaged_over_directions_N_per_m": 1.1, "outer_atoms_move_out_from_slab_middle_A": {"Zn": -0.14}, "moment_within_spheres_of_topmost_atoms_μB": {"Zr": 0.62}, "their_moment_within_spheres_in_the_crystal_μB": {"Zr": 0.7}}, "ground_state": {"method": "r²SCAN", "program": "our DFT code", "energy_above_hull_meV_per_atom": 0, "magnetic_order": "ferromagnetic"}, "notes_on_the_results": {"notes": ["Another cut of this face gives 1.77 J/m², as the mean of its two sides.", "The remaining notes are on the crystal's structure and ground state.", "Only estimates put some other structures of this formula higher, so one may still be lower. They rest partly on stored DFT results in our DFT code's r²SCAN and VASP's r²SCAN, shifted by a fit to the scale of our DFT code's r²SCAN, and partly on a structure that a learned potential relaxed, and DFT didn't."]}, "run_times": {"this_property": ["The learned potential PET-OMat, first guess at the structure, which DFT may not use (6 atoms): 9 s on 4 vCPUs (Intel Xeon).", "The learned potential PET-OMat, screening and relaxations of candidate slabs, 3 runs (at most 96 atoms): from 38 s (1 face) to 91 s (7 faces) on 16 vCPUs, summing to 2.8 min.", "Our DFT code, r²SCAN relaxation in a fixed cell (18 atoms, 49 k-points, spin-polarised, cell with vacuum, 4 steps): 1.9 min on 4 vCPUs (Intel Xeon Platinum 8175M).", "Our DFT code, r²SCAN relaxation in a fixed cell, 5 runs (spin-polarised, cell with vacuum): from 54 s (36 atoms, 28 k-points, 5 steps) to 3.0 min (48 atoms, 20 k-points, 5 steps) on 16 vCPUs, summing to 7.9 min.", "Our DFT code, r²SCAN single point, 6 runs (spin-polarised): from 56 s (6 atoms, 2,178 k-points) to 3.1 min (12 atoms, 1,200 k-points) on 4 vCPUs, summing to 10 min.", "Our DFT code, r²SCAN single point, 6 runs (spin-polarised): from 67 s (18 atoms, 121 k-points, cell with vacuum) to 3.5 min (48 atoms, 48 k-points, cell with vacuum) on 16 vCPUs, summing to 12 min.", "Together these used 6.9 vCPU-hours.", "These runs were for 6 cuts of its faces together."]}}